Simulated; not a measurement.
{"fragment": "Cu(Me-amd)", "formula": "CuC4H9N2", "covered_by": "H*, 24 in the cell, or 16.4 a nm²", "abbreviations": {"Me-amd": "N,N'-dimethylacetamidinate, C4H9N2"}, "face": "θ-CuAl₂(001)", "about": "Part of a network of reactions for the thermal atomic layer deposition of CuAl2 on itself. The slab was cut from the crystal at rev-vdW-DF2's lattice (a = 6.044, c = 4.870 Å), and is 7.1 Å thick, with its lowest 55% of atoms held and Al outermost. In rev-vdW-DF2 it had the lowest surface energy of 29 endings of 9 low-index faces that aren't polar, each in its smallest cell, at chemical potentials midway between those of the film's equilibria with its two neighbouring solids. In rev-vdW-DF2's tests of this slab with Cl, CO and an adatom, a finer k-mesh than the energies' moved an energy of adsorption by up to 0.07 eV (5.8%), a wider cell (where the site was the same) by 0.02 eV (1.8%), and more held layers by 0.10 eV (8.0%), where the percentages are of those energies' mean size. The film is taken to be this form of the crystal, though it may grow in another, or be amorphous.", "method": "Plane-wave PAW DFT in our DFT code. rev-vdW-DF2 made the structures and vibrations, from starts that learned potentials proposed, and r²SCAN+rVV10, optB88-vdW and RPBE are single points on those structures. optB88-vdW is close kin to rev-vdW-DF2, so their agreement shows little. RPBE has no dispersion, so it binds large fragments too weakly, to the slab and to each other. A star marks what is adsorbed. Energies are electronic, with no zero-point energy unless they say so. PET-MAD ran with D3 dispersion. The slab is Al64Cu24, with its lowest 48 atoms held, in a cell of 1.46 nm² by 25 Å, with a dipole correction. Its k-mesh is 3×3 for structures and 3×3 for energies, which are extrapolated from a Gaussian smearing of 0.2 eV. Each energy had a search for lower electronic states. rev-vdW-DF2's also tested for a magnet, and the other methods have spin only where it found one. In a bond or a structure the slab's atoms are marked (s) and the layer's (l), and z is from the slab's highest atom under the layer alone. Atoms count as bonded within 1.22 times the sum of their covalent radii plus 0.1 Å, and hollows of different stacking aren't told apart. Wavenumbers are with the slab held still, so by the reduced mass the stretch of a bond to one of its atoms is too low, by up to about half where that atom is much the lighter. The layer is held still too, so the stretch of a heavy atom's bond to one of its light atoms can be several times too low. The layer's copies are spectators, and whatever the equation names is added to them. Every structure has that same count, which stay whole on the slab but are arranged anew, and its energy is taken against the layer alone, as its own search arranged it, which needn't be the lowest way. What is added can squeeze the spectators into the rest of a small cell, which can cost more than on a wide face at this coverage. Only a metal atom that is added, bare or in a complex, may bond to spectators, and not if one of its ligands is their like. Any other bond to one counts as another species, and so as another step. Whether such a layer would form, or last at a process's temperature, isn't tested here.", "the_layer_alone_in_rev-vdW-DF2": {"copies_by_their_bonds": {"H to 2 Al": 12, "H to 1 Al": 11, "H to 1 Al and 1 Cu": 1}, "copies_under_a_slab_atom": 2, "it_rebuilds_the_face": "It moves atoms of the slab by up to about 1.5 Å."}, "known_errors": ["Against 9 binding energies of H, O and small molecules on Ru, Rh and Ir, derived from measurements, the mean absolute error was 0.33 eV (29% of the mean size) in rev-vdW-DF2, 0.49 (43%) in r²SCAN+rVV10, 0.33 (29%) in optB88-vdW and 0.29 (25%) in RPBE. In rev-vdW-DF2, all of them were too strong. RPBE's error is mostly that of NH₃ and two alkanes, which it binds too weakly or not at all. In rev-vdW-DF2, 7 differences between them of over 0.2 eV (0.61 on average) were 25% off, and 100% had the right sign. So rev-vdW-DF2 missed our pass mark (0.2 eV and 25%, with differences under 50% off and 85% right in sign). Trends between faces are barely tested. No measured case had a halogen, a precursor or a large ligand, or was on Mo or a compound.", "In all 26 whole reactions that were checked against tabulated enthalpies (of metal halides, carbonyls and RuO₄), all four methods put the way from the gaseous precursor to the film too far uphill, by a mean 1.6 to 1.9 eV a molecule (47% to 57% of the mean size). Their spread doesn't show this error, and how it's shared among the steps is unknown.", "That check is of clean faces. Among spectators only two values were checked, water's binding among O on Ru and CO's barrier to burning among O on Rh (with 0.44 of a layer, against the measured 0.5), and the mean absolute error was 0.18 eV (20% of the mean size) in rev-vdW-DF2, 0.33 (37%) in r²SCAN+rVV10, 0.18 (21%) in optB88-vdW and 0.27 (30%) in RPBE. These are too few for a pass.", "A lower arrangement may exist. A fragment that is no step's reactant has seldom had such a start.", "Of 161 random states and tops on covered faces, a search twice as long from another seed found one lower by over 0.1 eV for 29 (18%), by 1.12 eV at most, and only a higher one for 25. It found one for 1 of the 2 that had none.", "In 14 random cases with no spin in the narrower cells, VASP's r²SCAN+rVV10 gave the saddles' heights over their two ends within 0.008 eV of this program's on average (1.0% of their mean size), and 0.04 eV at worst."], "search": "The learned potential PET-MAD relaxed 112 starts, and then 64 changes to the lowest. The starts brought the free molecule down onto the layer or into a hole in it, or took its poses from the clean face, so a lower form may lie behind a barrier. Some were set aside, as one of the slab's atoms left its site (14 starts); it broke up (4 starts); two spectators came within bonding distance (1 start). Another learned potential relaxed the lowest again. DFT relaxed 5 of the proposed structures.", "reaction": "Cu(Me-amd)(g) → Cu(Me-amd)*", "its_energy_eV": {"covered": {"rev-vdW-DF2": -4.45, "r²SCAN+rVV10": -4.97, "optB88-vdW": -4.41, "RPBE": -2.58, "range": "2.39 eV, 58% of their mean size (0.56 eV without RPBE)", "signs": "agree"}, "clean": {"rev-vdW-DF2": -4.42, "r²SCAN+rVV10": -4.83, "optB88-vdW": -4.48, "RPBE": -3.41}}, "rise_from_the_clean_face_eV": {"rev-vdW-DF2": -0.03, "r²SCAN+rVV10": -0.14, "optB88-vdW": 0.07, "RPBE": 0.83, "range": "0.97 eV, 363% of their mean size (0.21 eV without RPBE)", "signs": "differ"}, "entrance": "PET-MAD pressed the molecule through the layer onto the slab and lifted it off in several ways, and DFT relaxed only the highest point of the lowest one or two, with the height of its centre held and springs that keep its bonds from stretching far, which can raise it. A point whose layer then moved by over 0.8 Å is passed over, so the easiest way in may be lower. It lay 2.6 Å from the slab, and at -1.74 eV against the free molecule in rev-vdW-DF2. So no clear barrier over the gas was seen, but the potential may hide one further in. In rev-vdW-DF2 it takes 0.9 eV/Å to hold it there, so it's on a steep slope, and the top lies elsewhere. The layer moved by up to 0.7 Å in that relaxation, so a point further in may lie higher.", "in_rev-vdW-DF2": {"bonded": "Cu to 4 Al and 1 Cu; N to 1 Al (×2); Cu to a spectator's H (×2)", "bonded_on_the_clean_face": "Cu to 4 Al and 1 Cu; N to 1 Al", "bonds_to_the_slab_Å": {"Cu1–Al(s)": [2.38, 2.42, 2.68, 2.76], "Cu1–Cu(s)": [2.5], "N6–Al(s)": [2.0], "N12–Al(s)": [2.03]}, "own_bonds_Å": {"C2–N6": 1.47, "N6–C7": 1.32, "C7–C8": 1.5, "Cu1–N12": 2.1, "C7–N12": 1.38, "N12–C13": 1.48}, "bader_charge_e": -0.8, "bader_charges_e": {"Cu1": -0.05, "C2": 0.29, "N6": -1.35, "C7": 0.97, "C8": 0.02, "N12": -1.31, "C13": 0.3}, "work_function_eV": {"the_layer_alone": 5.3, "with_it": 4.26}, "to_the_nearest_spectators_Å": ["Cu1–H(l) 1.67", "Cu1–H(l) 1.68", "H3–H(l) 1.81"], "structure_Å": "Cu1 0.00 0.00 0.41; C2 2.71 -2.88 2.03; H3 3.64 -2.61 1.54; H4 2.66 -3.98 2.09; H5 2.74 -2.46 3.05; N6 1.58 -2.33 1.27; C7 0.39 -2.39 1.85; C8 0.23 -3.11 3.16; H9 -0.81 -3.37 3.35; H10 0.59 -2.49 4.00; H11 0.82 -4.03 3.15; N12 -0.70 -1.79 1.26; C13 -1.87 -1.58 2.14; H14 -1.56 -1.15 3.11; H15 -2.55 -0.86 1.67; H16 -2.44 -2.51 2.31; Cu(s) 0.17 -0.43 -2.04; Al(s) 1.26 1.58 -0.86; Al(s) 1.90 -1.72 -0.61; Al(s) -1.82 0.87 -0.93; Al(s) -1.05 -2.21 -0.70; H(l) 1.30 0.97 0.80; H(l) -1.29 1.03 0.70; H(l) 4.87 -1.62 0.64"}, "doubts": ["Some of these results are doubtful; see the notes after them."], "notes_on_the_results": {"doubts": ["Cu(Me-amd)*, with the layer, moves an atom of the slab by about 1.24 Å, so it doesn't simply lie on the face as that was cut.", "In rev-vdW-DF2 2 of 5 starts of Cu(Me-amd)* didn't stay as they were. The lowest of those became Cu* + Me-amd*, 0.61 eV below the given state, which may be short-lived.", "On PET-MAD 13 of 112 starts of Cu(Me-amd)* broke up, so it may split where it reaches the slab, as most of those starts put it in a ready hole in the layer. Its state is only the lowest that stayed whole.", "In rev-vdW-DF2 1 of 5 starts of Cu(Me-amd)* on the clean face didn't stay as they were. The lowest of those became Cu* + Me-amd*, 0.28 eV below the given state, which may be short-lived."]}, "run_times": ["a search for a fragment's layers with the learned potential PET-MAD (123 atoms): 1,637 s on 16 vCPUs (AMD EPYC).", "anneals by molecular dynamics, and relaxations with a learned potential, and not DFT (112 atoms): 185 s on one shared H100.", "relaxations with a learned potential, and not DFT, 2 runs (112 to 128 atoms): 1 to 2 s each on one shared H100.", "rev-vdW-DF2 relaxation of a slab in our DFT code, 5 runs (112 atoms): 61 to 177 s each on 16 vCPUs (AMD EPYC, Intel Xeon).", "rev-vdW-DF2 single point on a slab in our DFT code, with a search for lower electronic states, 7 runs (112 to 128 atoms): 46 to 638 s each on 16 vCPUs (AMD EPYC, Intel Xeon).", "a search for a fragment's poses with the learned potential PET-MAD (104 atoms): 930 s on 16 vCPUs (AMD EPYC).", "a search for a fragment's poses among spectators with the learned potential PET-MAD (128 atoms): 1,873 s on 16 vCPUs (AMD EPYC).", "rev-vdW-DF2 relaxation of a slab in our DFT code, 5 runs (128 atoms): 137 to 558 s each on 32 vCPUs (AMD EPYC, Intel Xeon).", "r²SCAN+rVV10 single point on a slab in our DFT code, with a search for lower electronic states, 4 runs (112 to 128 atoms): 137 to 338 s each on 16 vCPUs (AMD EPYC, Intel Xeon).", "optB88-vdW single point on a slab in our DFT code, with a search for lower electronic states, 4 runs (112 to 128 atoms): 52 to 151 s each on 16 vCPUs (AMD EPYC, Intel Xeon).", "RPBE single point on a slab in our DFT code, with a search for lower electronic states, 4 runs (112 to 128 atoms): 39 to 142 s each on 16 vCPUs (AMD EPYC, Intel Xeon).", "rev-vdW-DF2 force constants of an adsorbate by finite differences in our DFT code, 3 runs (128 atoms): 715 to 2,635 s each on 16 vCPUs (AMD EPYC, Intel Xeon).", "rev-vdW-DF2 relaxation with a molecule's height held in our DFT code, with the learned potential PET-MAD choosing the steps (128 atoms): 205 s on 32 vCPUs (AMD EPYC)."]}